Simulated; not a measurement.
{"material": "ScGe on GaN(0001)", "family": "contacts to nitride semiconductors", "design": {"semiconductor": "GaN", "face": "(0001)", "contact": "ScGe"}, "name": "ScGe on GaN(0001)", "semiconductor": "GaN", "semiconductor_face": "(0001)", "contact": "ScGe", "contact_structure": "CrB type", "contact_space_group": "Cmcm", "spin": "none, so any magnetic order is left out", "terminating_element": null, "segregated_element": null, "method": "Periodic cells of alternating semiconductor and contact, each with two interfaces and its own orientation of the contact, which takes the strain. The learned potential PET-MAD chose each cell's endings and arrangement. Our DFT code then relaxed all but the semiconductor's middle in r²SCAN (PAW, 480 eV). A barrier joins r²SCAN's Fermi level to the bulk's HSE06 band edges through the electrostatic potential in that middle, with spin–orbit coupling in the valence edge. It is the named face's, and the interface energy is the mean of that face's and the opposite one's. The interface energy is against the bulk semiconductor and the strained contact, whose strain energy is the learned potential's, at the chemical potentials given, which are in the middle of any range that is left free, and against the pure element for any added atoms. That with no reservoir has each cell at the potentials that favour it least, of those that the two crystals allow. A relaxation has settled once its forces are under 0.12 eV/Å and the next step promises under 0.03 eV, or once they are under 0.35 eV/Å and two steps have gained under 0.03 eV.", "check_against_measurements": {"summary": "This method failed its comparison with measurements on such contacts. Against published electron barriers of 13 contacts on GaN and AlN, it was 1.16 eV off (root mean square), though studies of n-type and p-type layers differ by more than that among themselves. Within one study, the difference between two contacts was 1.00 eV off, which is worse than the 0.42 eV of predicting none. AlGaN₂, BN, most compounds and interface energies are unchecked. That comparison came before the search was made to favour stoichiometric faces, and a rerun of most of its cases was still worse than predicting none. The calculated gaps of GaN and AlN are 3.15 and 5.61 eV, against a measured 3.43 (Liu et al., MRS Proceedings) and 6.02 (Physical Review B 82, 075208, 2010). So these values are this method's, and aren't known to be a real contact's.", "properties": {}}, "notes": ["on this polar face the barrier is rough, as the potential's slope in the semiconductor's middle is followed in a straight line to the face", "every interface is clean and at 0 K; the search lets the outer 3 to 4 Å of each crystal mix, which for a reactive metal can take up most or all of the contact, as that may be only 11 Å thick", "the search is short and can miss the lowest arrangement, and the barriers have no image lowering or band bending", "the k-mesh is shifted to leave out the zone's centre, so states at a band's very edge aren't sampled; a negative barrier means that the Fermi level lies in the band, and its size is rough", "VASP supplied the band edges' small steps from the k-mesh to the true extrema, and the spin–orbit shift", "in choosing the cells, any more or less N than a stoichiometric face has was priced at whichever end of the semiconductor's range of chemical potentials favours it least", "the search could add or remove outer atoms, so the element that meets the contact needn't be the one that usually ends this face"], "caution": "Some of these results are doubtful; see the notes after them.", "electron_barrier_eV": -0.45, "hole_barrier_eV": 3.6, "hse06_band_gap_eV": 3.15, "interface_energy_J_per_m2": -0.11, "interface_energy_with_no_reservoir_J_per_m2": 1.15, "values_are": "means over the cells", "cells_without_a_result": 0, "barrier_standard_error_eV": 0.27, "barrier_standard_error_is": "from the 0.27 eV by which such a contact's cells usually scatter", "chemical_potentials_against_the_elements_eV": {"Ga": -0.65, "N": -0.65, "Sc": -0.91, "Ge": -0.91}, "cells": [{"contact_face": "(010)", "contact_strains_percent": [2.2, -5.1], "area_angstrom2": 44.0, "formula": "Ga38Ge18N43Sc22", "electron_barrier_eV": -0.45, "hole_barrier_eV": 3.6, "interface_energy_J_per_m2": -0.11, "rough_electron_barrier_at_the_opposite_face_eV": 1.25, "depth_of_the_deepest_atom_whose_bonding_differs_from_the_bulks_angstrom": 5.2, "k_mesh": [6, 4, 1], "largest_force_eV_per_angstrom": 0.167, "relaxation_settled": true, "thickest_mixed_layer_angstrom": 1.9, "contact_atoms": 40, "contact_atoms_over_3.6_angstrom_from_the_semiconductors": 24, "structure_from_the_learned_potential": {"lattice_angstrom": [[0.0, 5.523, 0.0], [-7.971, -2.761, 0.0], [-0.114, 0.14, 38.175]], "species": ["Sc", "Sc", "Sc", "Ge", "Ge", "Ge", "Ge", "Ge", "Ge", "Sc", "Sc", "Sc", "N", "N", "N", "N", "N", "Sc", "Ga", "Ga", "Ga", "Ga", "N", "N", "N", "N", "N", "Ga", "Ga", "Ga", "Ga", "Ga", "N", "N", "N", "N", "N", "Ga", "Ga", "Ga", "Ga", "Ga", "N", "N", "N", "N", "N", "Ga", "Ga", "Ga", "Ga", "Ga", "N", "N", "N", "N", "N", "Ga", "Ga", "Ga", "Ga", "Ga", "N", "N", "N", "N", "N", "Ga", "Ga", "Ga", "Ga", "Ga", "N", "N", "N", "N", "N", "Ga", "Ga", "Ga", "Ga", "Ga", "Ga", "N", "Ga", "N", "Ga", "N", "N", "Ga", "N", "Sc", "Sc", "N", "Sc", "N", "N", "Sc", "Sc", "Sc", "Ge", "Ge", "Ge", "Ge", "Ge", "Ge", "Sc", "Sc", "Sc", "Sc", "Sc", "Sc", "Ge", "Ge", "Ge", "Ge", "Ge", "Ge", "Sc", "Sc", "Sc"], "cartesian_positions_angstrom": [[-4.026, -0.942, -15.913], [-6.695, 1.819, -15.893], [-1.37, 1.822, -15.888], [-6.681, -0.935, -15.406], [-4.036, 1.828, -15.392], [-1.373, 4.579, -15.353], [-0.043, 0.529, -13.717], [-5.38, 0.462, -13.704], [-2.647, 3.116, -13.666], [-2.736, 0.309, -12.92], [-5.297, 3.181, -12.884], [-7.886, 0.892, -12.062], [-3.153, -0.024, -10.863], [-4.939, 2.878, -10.855], [-1.393, 2.812, -10.805], [-6.455, 0.044, -10.725], [-0.001, 5.398, -10.69], [-3.174, 1.958, -10.196], [-4.814, -0.827, -10.165], [-7.939, -1.044, -10.038], [-1.623, 4.606, -10.013], [-6.35, 1.869, -9.969], [-4.777, -0.906, -8.18], [-3.187, 1.853, -8.096], [-7.966, -0.948, -8.094], [-1.613, 4.598, -8.083], [-6.356, 1.845, -8.056], [-3.207, 0.018, -7.464], [-6.366, -0.015, -7.468], [-4.761, 2.79, -7.454], [-1.591, 2.748, -7.451], [-0.005, 5.508, -7.435], [-6.372, -0.004, -5.518], [-3.193, -0.001, -5.515], [-4.781, 2.773, -5.51], [-0.002, -0.004, -5.499], [-1.587, 2.76, -5.506], [0.005, 1.84, -4.865], [-4.782, -0.916, -4.861], [-6.372, 1.84, -4.87], [-1.598, 4.601, -4.866], [-3.187, 1.842, -4.872], [0.0, 1.841, -2.917], [-4.783, -0.92, -2.917], [-6.377, 1.841, -2.917], [-1.594, 4.602, -2.917], [-3.188, 1.841, -2.917], [-6.377, 0.0, -2.277], [-3.188, 0.0, -2.277], [-4.783, 2.761, -2.277], [0.0, 0.0, -2.277], [-1.594, 2.761, -2.277], [-6.377, 0.0, -0.32], [-3.188, 0.0, -0.32], [-4.783, 2.761, -0.32], [0.0, 0.0, -0.32], [-1.594, 2.761, -0.32], [0.0, 1.841, 0.32], [-4.783, -0.92, 0.32], [-6.377, 1.841, 0.32], [-1.594, 4.602, 0.32], [-3.188, 1.841, 0.32], [0.0, 1.841, 2.277], [-4.783, -0.92, 2.277], [-6.377, 1.841, 2.277], [-1.594, 4.602, 2.277], [-3.188, 1.841, 2.277], [-6.377, 0.0, 2.917], [-3.188, 0.0, 2.917], [-4.783, 2.761, 2.917], [0.0, 0.0, 2.917], [-1.594, 2.761, 2.917], [-6.399, 0.009, 4.848], [-3.165, -0.018, 4.911], [-4.782, 2.754, 4.859], [-0.012, -0.002, 4.931], [-1.594, 2.77, 4.941], [0.011, 1.845, 5.53], [-4.806, -0.908, 5.399], [-6.39, 1.829, 5.54], [-1.579, 4.603, 5.608], [-3.192, 1.824, 5.471], [-5.101, 2.633, 7.589], [-4.948, -0.961, 7.37], [-3.372, -0.151, 8.033], [-3.332, 1.765, 7.5], [-6.353, 0.326, 7.871], [-7.912, -0.766, 7.516], [-1.617, 4.593, 7.726], [-1.655, 2.641, 8.07], [-5.966, 1.817, 9.259], [-7.723, -2.628, 8.488], [-3.936, 1.775, 10.004], [-1.967, 2.493, 9.965], [-1.835, 4.481, 10.161], [-3.701, -0.256, 10.027], [-0.244, 0.253, 10.459], [-1.239, 1.693, 11.683], [-4.13, -0.696, 12.05], [-6.769, 2.105, 11.519], [-4.109, 2.03, 12.686], [-6.708, -0.676, 12.623], [-1.488, 4.526, 12.838], [-2.838, 3.364, 14.518], [-0.136, 0.594, 14.327], [-5.466, 0.609, 14.396], [-2.79, 0.604, 14.921], [-0.142, 3.328, 14.934], [-5.482, 3.366, 14.916], [-2.809, 3.328, 17.214], [-0.152, 0.573, 17.143], [-5.468, 0.585, 17.174], [-2.807, 0.569, 17.688], [-0.15, 3.338, 17.692], [-5.474, 3.344, 17.681], [-1.482, 1.947, 19.508], [-6.796, 1.97, 19.499], [-4.138, -0.796, 19.504], [-1.48, 4.711, 20.022], [-6.795, -0.794, 20.001], [-4.138, 1.962, 20.006]]}, "structure_relaxed_in_r2scan": {"lattice_angstrom": [[0.0, 5.523, 0.0], [-7.971, -2.761, 0.0], [-0.13, 0.271, 38.34]], "species": ["Sc", "Sc", "Sc", "Ge", "Ge", "Ge", "Ge", "Ge", "Ge", "Sc", "Sc", "Sc", "N", "N", "N", "N", "N", "Sc", "Ga", "Ga", "Ga", "Ga", "N", "N", "N", "N", "N", "Ga", "Ga", "Ga", "Ga", "Ga", "N", "N", "N", "N", "N", "Ga", "Ga", "Ga", "Ga", "Ga", "N", "N", "N", "N", "N", "Ga", "Ga", "Ga", "Ga", "Ga", "N", "N", "N", "N", "N", "Ga", "Ga", "Ga", "Ga", "Ga", "N", "N", "N", "N", "N", "Ga", "Ga", "Ga", "Ga", "Ga", "N", "N", "N", "N", "N", "Ga", "Ga", "Ga", "Ga", "Ga", "Ga", "N", "Ga", "N", "Ga", "N", "N", "Ga", "N", "Sc", "Sc", "N", "Sc", "N", "N", "Sc", "Sc", "Sc", "Ge", "Ge", "Ge", "Ge", "Ge", "Ge", "Sc", "Sc", "Sc", "Sc", "Sc", "Sc", "Ge", "Ge", "Ge", "Ge", "Ge", "Ge", "Sc", "Sc", "Sc"], "cartesian_positions_angstrom": [[-4.091, -1.082, -15.937], [-6.746, 1.704, -15.933], [-1.439, 1.66, -15.94], [-6.748, -1.06, -15.455], [-4.094, 1.687, -15.426], [-1.424, 4.423, -15.438], [-0.134, 0.391, -13.764], [-5.46, 0.346, -13.709], [-2.685, 2.966, -13.686], [-2.82, 0.178, -12.974], [-5.32, 3.076, -12.913], [-7.883, 0.944, -12.017], [-3.147, -0.026, -10.872], [-4.948, 2.892, -10.85], [-1.373, 2.852, -10.763], [-6.445, 0.088, -10.669], [0.011, 5.445, -10.638], [-3.165, 1.971, -10.278], [-4.814, -0.813, -10.188], [-7.925, -1.006, -10.017], [-1.619, 4.644, -10.004], [-6.342, 1.904, -9.944], [-4.773, -0.889, -8.168], [-3.185, 1.87, -8.131], [-7.964, -0.925, -8.063], [-1.609, 4.62, -8.062], [-6.353, 1.866, -8.024], [-3.207, 0.041, -7.48], [-6.359, 0.002, -7.47], [-4.748, 2.807, -7.467], [-1.598, 2.765, -7.467], [-0.002, 5.527, -7.434], [-6.369, 0.006, -5.506], [-3.192, 0.015, -5.511], [-4.773, 2.782, -5.504], [0.0, 0.005, -5.485], [-1.59, 2.77, -5.502], [0.004, 1.851, -4.876], [-4.778, -0.907, -4.871], [-6.368, 1.849, -4.881], [-1.6, 4.61, -4.878], [-3.185, 1.852, -4.878], [0.0, 1.841, -2.917], [-4.783, -0.92, -2.917], [-6.377, 1.841, -2.917], [-1.594, 4.602, -2.917], [-3.188, 1.841, -2.917], [-6.377, 0.0, -2.277], [-3.188, 0.0, -2.277], [-4.783, 2.761, -2.277], [0.0, 0.0, -2.277], [-1.594, 2.761, -2.277], [-6.377, 0.0, -0.32], [-3.188, 0.0, -0.32], [-4.783, 2.761, -0.32], [0.0, 0.0, -0.32], [-1.594, 2.761, -0.32], [0.0, 1.841, 0.32], [-4.783, -0.92, 0.32], [-6.377, 1.841, 0.32], [-1.594, 4.602, 0.32], [-3.188, 1.841, 0.32], [0.0, 1.841, 2.277], [-4.783, -0.92, 2.277], [-6.377, 1.841, 2.277], [-1.594, 4.602, 2.277], [-3.188, 1.841, 2.277], [-6.377, 0.0, 2.917], [-3.188, 0.0, 2.917], [-4.783, 2.761, 2.917], [0.0, 0.0, 2.917], [-1.594, 2.761, 2.917], [-6.384, 0.004, 4.85], [-3.153, -0.025, 4.893], [-4.74, 2.766, 4.826], [-0.006, 0.002, 4.916], [-1.573, 2.767, 4.931], [0.026, 1.842, 5.557], [-4.788, -0.911, 5.42], [-6.363, 1.843, 5.527], [-1.57, 4.597, 5.628], [-3.169, 1.814, 5.472], [-5.107, 2.577, 7.547], [-4.924, -1.0, 7.379], [-3.359, -0.155, 8.104], [-3.324, 1.733, 7.45], [-6.339, 0.178, 8.004], [-7.919, -0.795, 7.542], [-1.623, 4.575, 7.693], [-1.685, 2.632, 8.12], [-5.992, 1.747, 9.12], [-7.787, -2.687, 8.588], [-4.059, 1.772, 10.097], [-2.043, 2.457, 9.97], [-1.908, 4.429, 10.324], [-3.748, -0.25, 10.064], [-0.29, 0.175, 10.514], [-1.347, 1.674, 11.752], [-4.262, -0.687, 12.115], [-6.955, 2.117, 11.888], [-4.205, 2.055, 12.731], [-6.845, -0.664, 12.703], [-1.629, 4.536, 12.948], [-2.92, 3.325, 14.637], [-0.243, 0.591, 14.458], [-5.578, 0.608, 14.508], [-2.909, 0.572, 15.022], [-0.237, 3.33, 15.055], [-5.575, 3.365, 15.018], [-2.907, 3.317, 17.338], [-0.245, 0.567, 17.268], [-5.55, 0.593, 17.284], [-2.894, 0.563, 17.806], [-0.239, 3.335, 17.81], [-5.566, 3.347, 17.799], [-1.565, 1.938, 19.611], [-6.883, 1.958, 19.609], [-4.228, -0.806, 19.624], [-1.571, 4.699, 20.116], [-6.878, -0.801, 20.108], [-4.227, 1.954, 20.113]]}}], "notes_on_the_results": {"notes": ["in cell 1 one or more of the contact's atoms have at least four N neighbours, as in their nitride, which the mixed layer's thickness can miss; the barrier is that of this reacted interface", "in cell 1 the two interfaces together hold much more N than the semiconductor's formula gives, as the search could add and remove atoms; a real contact with less N to draw on could have another barrier", "at electron barriers under 0.29 eV the Fermi level is inside r²SCAN's own conduction band, whose electrons may hold the barrier up", "in its cell the two crystals have mixed, so the interface isn't abrupt: the barrier there is that of the mixed layer found, and not of the contact's own crystal and face, and the interface energy includes the heat of that reaction, as far as this thin cell and short search let it go", "the search could add or remove atoms at the chemical potentials given, as if from a reservoir, and the interface energy includes what that gained; had the two crystals been their only source, with pure elements left over, the same cells would give 1.15 J/m², or less if those elements reacted in turn"]}, "run_times": ["structure search with the learned potential PET-MAD, 3 runs (121 to 163 atoms): 800 to 908 s each on 16 vCPUs (AMD EPYC).", "r²SCAN relaxation in our DFT code (121 atoms): 312 s on 16 vCPUs (AMD EPYC).", "r²SCAN single point in our DFT code (121 atoms): 500 s on 16 vCPUs (AMD EPYC)."]}